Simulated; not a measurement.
{"formula": "Y2CF", "space_group": "P2/m", "property": "magnetic moments under pressure", "method": {"name": "r²SCAN, from cells of slightly less and more volume with the shape and atoms relaxed, at 0 K", "program": "dft", "known_error": "In our tests of r²SCAN on three strongly magnetic metals, the net moment's fall with pressure was within 12% of the measured one in two of them, but three times too small in YFe₂, and in 29 crystals whose d ln m/d ln V was 1 or more, another meta-GGA found no magnetic order in half, and typically differed by a factor of two in the rest."}, "notes": ["The remaining notes are on the crystal's structure and ground state.", "r²SCAN can give a metal moments that are too large, or that the real one lacks, and can choose the wrong order."], "caution": "The crystal's structure or ground state is in some doubt; see the notes after the results.", "structure": {"cell": {"a": 6.228, "b": 3.642, "c": 6.375, "beta": 89.26}, "sites": [["Y", "2m", 0.2204, 0, 0.333], ["Y", "2n", 0.2105, 0.5, 0.8316], ["C", "1a", 0, 0, 0], ["C", "1f", 0, 0.5, 0.5], ["F", "2m", 0.3984, 0, 0.6682]], "relaxed_in": "r²SCAN", "starting_structure": "a calculated one from the Alexandria database"}, "values": {"log_moment_slope_with_log_volume": 0.14, "hydrostatic_bulk_modulus_GPa": 95.5}, "ground_state": {"method": "r²SCAN", "program": "dft", "energy_above_hull_meV_per_atom": 56, "magnetic_order": "antiferromagnetic"}, "notes_on_the_results": {"notes": ["With 2% less and more volume (steps of 0.02 in ln V), and the shape and atoms relaxed, in the same magnetic order, the pressure changes by +2.00 and −1.82 GPa, which is a bulk modulus of 95.5 GPa. Each 1% of volume changes a by 0.38%, b by 0.31% and c by 0.31%, and the angles too.", "The integral of the spin density's size, which is 0.17 μB per atom, changes by −0.26% when squeezed and by +0.29% when stretched, so d ln m/d ln V is 0.14.", "The remaining notes are on the crystal's structure and ground state.", "The ground state's bands, in r²SCAN, touch or overlap only slightly, and that functional can close a real gap."]}, "run_times": {"this_property": ["r²SCAN relaxation in a fixed cell, 7 runs (16 atoms, 300 k-points, spin-polarised): from 41 s (2 steps) to 1.7 min (4 steps) on 16 vCPUs (Intel Xeon), summing to 7.3 min."]}}